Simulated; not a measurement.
{"layers_of": "NH2", "formula": "H2N", "series": "Only the coverage changes.", "face": "Pt(111)", "about": "Part of a network of reactions for the thermal atomic layer deposition of Pt on itself. The slab was cut from the crystal at rev-vdW-DF2's lattice (a = 3.954 Å), and is 6.8 Å thick, with its lowest 50% of atoms held. In rev-vdW-DF2's tests of this slab with Cl, CO and an adatom, a finer k-mesh than the energies' moved an energy of adsorption by up to 0.02 eV (1.5%), a wider cell (where the site was the same) by 0.03 eV (1.7%), and more held layers by 0.04 eV (2.7%), where the percentages are of those energies' mean size.", "method": "Plane-wave PAW DFT in our DFT code. rev-vdW-DF2 made the structures and vibrations, from starts that learned potentials proposed, and r²SCAN+rVV10, optB88-vdW and RPBE are single points on those structures. optB88-vdW is close kin to rev-vdW-DF2, so their agreement shows little. RPBE has no dispersion, so it binds large fragments too weakly, to the slab and to each other. A star marks what is adsorbed. Energies are electronic, with no zero-point energy unless they say so. PET-MAD ran with D3 dispersion. The slab is Pt76, with its lowest 38 atoms held, in a cell of 1.29 nm² by 22.5 Å, with a dipole correction. Its k-mesh is 2×2 shifted for structures and 3×3 shifted for energies, which are extrapolated from a Gaussian smearing of 0.2 eV. Each energy had a search for lower electronic states. rev-vdW-DF2's also tested for a magnet, and the other methods have spin only where it found one. Each layer is the lowest that was found with every copy whole and touching the slab, and with no atom of the slab over about 1.8 Å from its site. It has to repeat with the cell, so an order that doesn't fit is missed. Copies may not come within bonding distance, of about 1.25 single bonds, except by metal, Si or B atoms, or as bare P. Nothing here tests a layer against breaking up, or against a compound of the film.", "known_errors": ["Against 9 binding energies of H, O and small molecules on Ru, Rh and Ir, derived from measurements, the mean absolute error was 0.33 eV (29% of the mean size) in rev-vdW-DF2, 0.49 (43%) in r²SCAN+rVV10, 0.33 (29%) in optB88-vdW and 0.29 (25%) in RPBE. In rev-vdW-DF2, all of them were too strong. RPBE's error is mostly that of NH₃ and two alkanes, which it binds too weakly or not at all. In rev-vdW-DF2, 7 differences between them of over 0.2 eV (0.61 on average) were 25% off, and 100% had the right sign. So rev-vdW-DF2 missed our pass mark (0.2 eV and 25%, with differences under 50% off and 85% right in sign). Trends between faces are barely tested. No measured case had a halogen, a precursor or a large ligand, or was on Mo or a compound.", "Against the 7 densest layers seen in vacuum on Ru and Rh, the mean absolute error was 0.10 of a layer (17% of the mean size) in rev-vdW-DF2, 0.14 (23%) in r²SCAN+rVV10, 0.10 (17%) in optB88-vdW and 0.08 (14%) in RPBE. Ours end where one more molecule binds by under 30 kT, partly at assumed temperatures, and Cl's and Br's were 56% and 31% too dense in rev-vdW-DF2, though slow sticking may limit the measured ones. Against 2 measured falls of binding with coverage on Ru, the mean absolute error was 0.18 eV (41% of the mean size) in rev-vdW-DF2, 0.15 (34%) in r²SCAN+rVV10, 0.18 (40%) in optB88-vdW and 0.07 (16%) in RPBE. So rev-vdW-DF2 met our pass mark (20% in the layers, and 0.2 eV and 50% in the falls). No measured case was of a large ligand, or on Mo or a compound.", "For 42 random fragments and faces, a search twice as long from another seed differed by 0.010 eV a copy on average over 216 counts (4% of their mean change with coverage), and 0.24 at worst, where no atom of the slab had moved by over 0.8 Å. Where one had, it was 0.037 eV a copy on average over 69 counts (11% of their mean change with coverage), and 0.23 at worst.", "In 54 random cases with no spin in the narrower cells, VASP's r²SCAN+rVV10 gave the changes in a copy's mean energy with coverage within 0.011 eV of this program's on average (2.4% of their mean size), and 0.05 eV at worst."], "search": "At each count the learned potential PET-MAD began 64 to 112 relaxations, of ordered and random arrangements and of changes to the lowest. Another learned potential also ranked the lowest, with short anneals. DFT relaxed up to 4 of each count, and a lower one may exist.", "reaction": "NH3(g) → NH2* + 0.5 H2(g)", "how_to_read": "A further copy's energy is the mean for those added since the row before. Structures have z from the clean slab's highest atom. Distances between copies leave out H. Only the last listed copy vibrates, with everything else still, and it needn't be a typical one.", "clean_face_in_rev-vdW-DF2": {"sides_Å": [[12.19, 0.0], [-6.09, 10.55]], "repeats_of_its_smallest_cell": 19, "work_function_eV": 5.95, "highest_atoms_Å": "Pt -1.60 6.85 -2.30; Pt -1.92 9.63 -2.30; Pt 1.61 0.18 -2.30; Pt 1.29 2.96 -2.30; Pt 0.96 5.74 -2.30; Pt 0.64 8.51 -2.30; Pt 3.85 1.85 -2.30; Pt 3.53 4.63 -2.30; Pt 3.21 7.40 -2.30; Pt 2.89 10.18 -2.30; Pt 6.42 0.74 -2.30; Pt 6.10 3.52 -2.30; Pt 5.78 6.29 -2.30; Pt 5.45 9.07 -2.30; Pt 8.66 2.40 -2.30; Pt 8.34 5.18 -2.30; Pt -4.17 7.96 -2.30; Pt 11.23 1.29 -2.30; Pt -1.28 4.07 -2.30; Pt -3.20 6.67 0.00; Pt -3.52 9.45 0.00; Pt 0.01 0.00 0.00; Pt -0.31 2.78 0.00; Pt -0.63 5.56 0.00; Pt -0.96 8.34 0.00; Pt 2.25 1.67 0.00; Pt 1.93 4.45 0.00; Pt 1.61 7.23 0.00; Pt 1.29 10.01 0.00; Pt 4.82 0.56 0.00; Pt 4.50 3.34 0.00; Pt 4.18 6.12 0.00; Pt 3.86 8.89 0.00; Pt 7.06 2.23 0.00; Pt 6.74 5.01 0.00; Pt 6.42 7.78 0.00; Pt 9.63 1.12 0.00; Pt 9.31 3.89 0.00"}, "layers": [{"copies": 1, "per_nm²": 0.8, "each_further_copy_eV": {"rev-vdW-DF2": -0.17, "r²SCAN+rVV10": -0.31, "optB88-vdW": -0.14, "RPBE": 0.44, "range": "0.75 eV, 283% of their mean size (0.17 eV without RPBE)", "signs": "differ, but only by RPBE's"}, "in_rev-vdW-DF2": {"copies_by_their_bonds": {"N to 2 Pt": 1}, "bonds_to_the_slab_Å": {"N–Pt": "2.07"}, "mean_bader_charge_e": -0.12, "work_function_eV": 5.44, "largest_move_of_a_slab_atom_Å": 0.15, "the_last_copy's_wavenumbers_cm-1": "211 354 478 693 769 811 1476 3332 3435", "structure_Å": "N 2.88 6.65 1.62; H 3.21 7.40 2.24; H 2.54 5.85 2.16"}}, {"copies": 4, "per_nm²": 3.1, "each_further_copy_eV": {"rev-vdW-DF2": -0.02, "r²SCAN+rVV10": -0.15, "optB88-vdW": -0.01, "RPBE": 0.56, "range": "0.71 eV, 384% of their mean size (0.14 eV without RPBE)", "signs": "differ, but only by RPBE's"}, "mean_of_all_copies_eV": {"rev-vdW-DF2": -0.06, "r²SCAN+rVV10": -0.19, "optB88-vdW": -0.04, "RPBE": 0.53}, "in_rev-vdW-DF2": {"copies_by_their_bonds": {"N to 2 Pt": 4}, "bonds_to_the_slab_Å": {"N–Pt": "2.08"}, "to_the_nearest_other_copy_Å": "4.80 to 4.90", "mean_bader_charge_e": -0.16, "work_function_eV": 4.11, "largest_move_of_a_slab_atom_Å": 0.24, "the_last_copy's_wavenumbers_cm-1": "220 352 469 681 762 788 1461 3334 3442", "structure_Å": "N 0.67 5.10 1.65; H 0.99 5.85 2.25; H 0.32 4.31 2.19; N 10.93 0.59 1.65; H 11.26 1.33 2.27; H 10.57 -0.21 2.18; N 5.82 2.86 1.66; H 6.15 3.62 2.27; H 5.47 2.08 2.21; N -2.21 8.94 1.64; H -1.90 9.68 2.27; H -2.54 8.13 2.18"}}, {"copies": 6, "per_nm²": 4.7, "each_further_copy_eV": {"rev-vdW-DF2": 0.27, "r²SCAN+rVV10": 0.15, "optB88-vdW": 0.29, "RPBE": 0.87, "range": "0.72 eV, 182% of their mean size (0.14 eV without RPBE)", "signs": "agree"}, "mean_of_all_copies_eV": {"rev-vdW-DF2": 0.05, "r²SCAN+rVV10": -0.08, "optB88-vdW": 0.07, "RPBE": 0.64}, "in_rev-vdW-DF2": {"copies_by_their_bonds": {"N to 2 Pt": 6}, "bonds_to_the_slab_Å": {"N–Pt": "2.07 to 2.10"}, "to_the_nearest_other_copy_Å": "3.60 to 4.06", "mean_bader_charge_e": -0.19, "work_function_eV": 3.43, "largest_move_of_a_slab_atom_Å": 0.23, "the_last_copy's_wavenumbers_cm-1": "219 332 460 676 751 778 1438 3313 3431", "structure_Å": "N -2.98 5.36 1.69; H -3.77 5.22 2.31; H -2.12 5.52 2.22; N 0.66 4.99 1.65; H 1.01 5.74 2.26; H 0.30 4.20 2.20; N 5.22 7.07 1.66; H 5.72 6.43 2.28; H 4.66 7.74 2.20; N 10.91 0.55 1.67; H 11.27 1.29 2.27; H 10.56 -0.24 2.21; N 5.76 2.70 1.69; H 6.07 3.46 2.31; H 5.40 1.91 2.23; N -1.08 9.73 1.61; H -1.89 9.64 2.23; H -0.20 9.83 2.14"}}, {"copies": 8, "per_nm²": 6.2, "each_further_copy_eV": {"rev-vdW-DF2": 0.43, "r²SCAN+rVV10": 0.33, "optB88-vdW": 0.4, "RPBE": 0.95, "range": "0.62 eV, 118% of their mean size (0.10 eV without RPBE)", "signs": "agree"}, "mean_of_all_copies_eV": {"rev-vdW-DF2": 0.14, "r²SCAN+rVV10": 0.03, "optB88-vdW": 0.15, "RPBE": 0.72}, "in_rev-vdW-DF2": {"copies_by_their_bonds": {"N to 2 Pt": 7, "N to 1 Pt": 1}, "bonds_to_the_slab_Å": {"N–Pt": "2.04 to 2.12"}, "to_the_nearest_other_copy_Å": "3.30 to 4.04", "mean_bader_charge_e": -0.22, "work_function_eV": 3.24, "largest_move_of_a_slab_atom_Å": 0.26, "the_last_copy_is_bonded": "N to 2 Pt", "the_last_copy's_wavenumbers_cm-1": "225 350 475 694 753 777 1467 3303 3423", "structure_Å": "N 1.12 0.98 1.66; H 1.61 0.32 2.27; H 0.61 1.67 2.21; N 0.68 5.00 1.68; H 1.00 5.76 2.28; H 0.35 4.21 2.25; N 9.52 2.60 1.62; H 8.68 2.49 2.20; H 10.35 2.73 2.21; N -1.05 9.77 1.68; H -1.86 9.65 2.28; H -0.20 9.91 2.22; N 5.75 2.88 1.66; H 6.05 3.69 2.21; H 5.39 2.13 2.25; N 4.53 6.12 2.22; H 4.38 7.06 2.60; H 3.77 5.54 2.59; N 2.54 9.47 1.66; H 2.18 8.66 2.18; H 2.87 10.20 2.29; N 7.61 7.17 1.68; H 7.93 7.88 2.34; H 7.14 6.40 2.18"}}, {"copies": 10, "per_nm²": 7.8, "mean_of_all_copies_eV": {"rev-vdW-DF2": 0.21, "r²SCAN+rVV10": 0.11, "optB88-vdW": 0.21, "RPBE": 0.78}, "in_rev-vdW-DF2": {"copies_by_their_bonds": {"N to 2 Pt": 7, "N to 1 Pt": 3}, "bonds_to_the_slab_Å": {"N–Pt": "2.04 to 2.11"}, "to_the_nearest_other_copy_Å": "2.68 to 3.80", "mean_bader_charge_e": -0.23, "work_function_eV": 3.49, "largest_move_of_a_slab_atom_Å": 0.9, "the_last_copy_is_bonded": "N to 2 Pt", "the_last_copy's_wavenumbers_cm-1": "244 328 445 665 730 792 1441 3315 3429", "structure_Å": "N 2.01 3.34 1.89; H 1.06 3.29 2.36; H 2.81 3.61 2.47; N 0.14 9.23 1.59; H 0.63 8.55 2.19; H -0.37 9.91 2.14; N -3.68 10.33 1.84; H -2.85 10.20 2.43; H -4.52 9.90 2.28; N 2.87 6.54 1.65; H 2.51 5.74 2.17; H 3.11 7.31 2.29; N 6.45 8.24 2.23; H 6.88 7.40 2.62; H 5.46 8.18 2.52; N 3.79 10.28 1.63; H 3.00 10.18 2.26; H 4.67 10.36 2.14; N -0.62 2.92 2.19; H -1.07 2.06 2.53; H -1.30 3.66 2.38; N -2.93 6.87 2.18; H -1.92 6.83 2.38; H -3.24 7.79 2.49; N 8.08 4.50 1.66; H 7.83 3.68 2.21; H 8.48 5.31 2.21; N 5.66 2.73 1.60; H 5.93 3.49 2.23; H 5.22 1.96 2.11"}}, {"copies": 12, "per_nm²": 9.3, "mean_of_all_copies_eV": {"rev-vdW-DF2": 0.25, "r²SCAN+rVV10": 0.15, "optB88-vdW": 0.25, "RPBE": 0.83}, "in_rev-vdW-DF2": {"copies_by_their_bonds": {"N to 2 Pt": 6, "N to 1 Pt": 6}, "bonds_to_the_slab_Å": {"N–Pt": "2.03 to 2.13"}, "to_the_nearest_other_copy_Å": "2.63 to 3.07", "mean_bader_charge_e": -0.23, "work_function_eV": 3.89, "largest_move_of_a_slab_atom_Å": 0.34, "the_last_copy_is_bonded": "N to 2 Pt", "the_last_copy's_wavenumbers_cm-1": "288 401 499 824 841 1026 1440 2981 3366", "structure_Å": "N 2.81 9.35 1.65; H 3.13 10.17 2.21; H 2.46 8.49 2.15; N 1.73 6.96 2.15; H 2.13 6.06 2.46; H 0.80 7.05 2.55; N 4.58 2.99 2.22; H 4.01 3.77 2.57; H 4.04 2.14 2.44; N -4.46 8.54 1.63; H -5.01 9.26 2.19; H -3.97 7.82 2.19; N 9.58 1.42 2.18; H 8.74 1.98 2.38; H 10.37 2.00 2.48; N 6.89 4.81 2.14; H 7.86 4.61 2.43; H 6.34 3.98 2.41; N -1.83 4.79 1.58; H -2.37 5.50 2.07; H -1.45 4.10 2.23; N 12.27 0.04 2.16; H 11.31 0.09 2.50; H 12.72 0.91 2.45; N 5.13 6.83 1.67; H 5.72 6.17 2.24; H 4.59 7.52 2.22; N 0.96 3.51 1.65; H 1.48 2.84 2.23; H 0.54 4.24 2.22; N -1.15 8.18 2.13; H -2.08 8.55 2.36; H -1.15 7.21 2.48; N 6.01 0.11 1.67; H 5.73 -0.72 2.24; H 6.22 0.95 2.21"}}, {"copies": 14, "per_nm²": 10.9, "each_further_copy_eV": {"rev-vdW-DF2": 0.66, "r²SCAN+rVV10": 0.58, "optB88-vdW": 0.67, "RPBE": 1.43, "range": "0.85 eV, 102% of their mean size (0.09 eV without RPBE)", "signs": "agree"}, "mean_of_all_copies_eV": {"rev-vdW-DF2": 0.31, "r²SCAN+rVV10": 0.21, "optB88-vdW": 0.31, "RPBE": 0.91}, "in_rev-vdW-DF2": {"copies_by_their_bonds": {"N to 1 Pt": 8, "N to 2 Pt": 6}, "bonds_to_the_slab_Å": {"N–Pt": "2.03 to 2.13"}, "to_the_nearest_other_copy_Å": "2.57 to 3.01", "mean_bader_charge_e": -0.23, "work_function_eV": 4.04, "largest_move_of_a_slab_atom_Å": 0.35, "the_last_copy_is_bonded": "N to 2 Pt", "the_last_copy's_wavenumbers_cm-1": "379 427 518 848 870 1066 1460 2887 3372", "structure_Å": "N 2.84 9.41 1.66; H 3.16 10.23 2.20; H 2.52 8.54 2.17; N 1.75 7.00 2.14; H 2.13 6.10 2.45; H 0.82 7.12 2.55; N 4.53 3.47 2.21; H 5.19 4.23 2.45; H 3.60 3.85 2.45; N -4.44 8.51 1.60; H -5.03 9.24 2.14; H -3.97 7.78 2.15; N 9.85 1.48 2.15; H 9.25 2.29 2.39; H 10.80 1.77 2.38; N 7.05 5.14 2.08; H 7.80 5.82 2.27; H 7.39 4.21 2.39; N -1.81 4.75 1.56; H -2.38 5.41 2.08; H -1.45 4.02 2.19; N 12.26 -0.09 2.13; H 11.31 -0.15 2.50; H 12.69 0.77 2.49; N 5.07 6.92 1.61; H 5.63 6.25 2.19; H 4.53 7.60 2.14; N 0.94 3.53 1.62; H 1.44 2.78 2.16; H 0.49 4.26 2.18; N 2.54 1.38 2.14; H 2.56 0.39 2.41; H 3.47 1.76 2.41; N -1.19 7.98 2.09; H -2.14 8.28 2.34; H -1.12 7.00 2.38; N 7.19 2.37 2.18; H 7.60 1.53 2.59; H 6.22 2.47 2.51; N 5.91 -0.14 1.65; H 5.60 -1.01 2.14; H 6.12 0.65 2.28"}}, {"copies": 15, "per_nm²": 11.7, "each_further_copy_eV": {"rev-vdW-DF2": 1.59, "r²SCAN+rVV10": 1.43, "optB88-vdW": 1.63, "RPBE": 2.48, "range": "1.05 eV, 59% of their mean size (0.20 eV without RPBE)", "signs": "agree"}, "mean_of_all_copies_eV": {"rev-vdW-DF2": 0.39, "r²SCAN+rVV10": 0.29, "optB88-vdW": 0.4, "RPBE": 1.02}, "in_rev-vdW-DF2": {"copies_by_their_bonds": {"N to 1 Pt": 8, "N to 2 Pt": 7}, "bonds_to_the_slab_Å": {"N–Pt": "2.02 to 2.15"}, "to_the_nearest_other_copy_Å": "2.59 to 3.07", "mean_bader_charge_e": -0.23, "work_function_eV": 3.89, "largest_move_of_a_slab_atom_Å": 0.48, "the_last_copy_is_bonded": "N to 2 Pt", "the_last_copy's_wavenumbers_cm-1": "351 447 458 751 835 993 1450 3234 3401", "structure_Å": "N 7.23 2.34 2.18; H 7.96 1.71 2.52; H 7.48 3.30 2.48; N 4.63 3.30 2.18; H 5.44 2.74 2.51; H 3.77 2.88 2.55; N -4.35 8.51 1.56; H -4.91 9.17 2.16; H -3.84 7.78 2.06; N 9.98 1.65 2.17; H 9.48 2.52 2.37; H 10.97 1.88 2.35; N -1.27 8.18 2.09; H -1.32 7.21 2.41; H -2.18 8.61 2.31; N 3.38 5.50 1.65; H 3.99 4.82 2.18; H 2.88 6.25 2.17; N -0.16 10.60 1.62; H -0.47 9.76 2.15; H 0.09 11.44 2.18; N 12.24 -0.03 2.14; H 11.27 0.06 2.45; H 12.71 0.80 2.53; N 2.68 9.62 1.73; H 3.07 10.43 2.25; H 2.40 8.81 2.31; N 2.58 1.22 2.12; H 2.26 0.27 2.32; H 3.59 1.16 2.31; N 1.39 7.23 2.11; H 0.97 6.32 2.35; H 0.64 7.89 2.37; N 0.84 3.41 1.75; H 1.39 2.68 2.24; H 0.35 4.05 2.38; N -1.87 4.86 1.58; H -1.53 4.14 2.22; H -2.53 5.46 2.07; N 6.95 5.22 2.15; H 6.88 6.21 2.39; H 6.07 4.80 2.52; N 5.05 8.07 1.58; H 5.42 8.73 2.28; H 4.64 7.24 2.02"}}, {"copies": 18, "per_nm²": 14.0, "mean_of_all_copies_eV": {"rev-vdW-DF2": 0.69, "r²SCAN+rVV10": 0.59, "optB88-vdW": 0.7, "RPBE": 1.35}, "in_rev-vdW-DF2": {"copies_by_their_bonds": {"N to 1 Pt": 12, "N to 2 Pt": 6}, "bonds_to_the_slab_Å": {"N–Pt": "2.00 to 2.10"}, "to_the_nearest_other_copy_Å": "2.50 to 2.74", "mean_bader_charge_e": -0.23, "work_function_eV": 4.06, "largest_move_of_a_slab_atom_Å": 0.87, "the_last_copy_is_bonded": "N to 1 Pt", "the_last_copy's_wavenumbers_cm-1": "407 417 504 745 925 992 1498 3136 3397", "structure_Å": "N 6.78 1.96 2.05; H 6.82 2.91 2.46; H 5.94 1.49 2.39; N -0.79 9.88 1.54; H -1.55 9.69 2.21; H 0.11 10.12 1.97; N 9.43 2.55 1.55; H 8.61 2.35 2.13; H 10.25 2.75 2.13; N -5.90 10.56 2.01; H -5.54 9.70 2.44; H -6.90 10.58 2.27; N 4.26 6.23 2.17; H 3.37 6.67 2.45; H 4.30 5.26 2.51; N -0.58 6.74 2.58; H -0.79 7.74 2.62; H -1.39 6.25 2.99; N 1.74 4.76 2.23; H 1.07 5.49 2.51; H 2.62 5.11 2.60; N 3.07 0.98 1.49; H 3.33 1.67 2.20; H 2.77 0.07 1.92; N 6.59 4.67 2.14; H 5.68 4.23 2.33; H 6.45 5.60 2.53; N -0.87 4.43 1.55; H -0.20 4.33 2.31; H -1.84 4.61 1.95; N 9.05 5.68 2.26; H 8.23 5.05 2.41; H 8.94 6.46 2.92; N 4.16 3.41 2.24; H 4.66 2.63 2.66; H 3.19 3.39 2.56; N 0.76 2.39 1.48; H 1.18 3.16 2.06; H 0.51 1.44 1.97; N 6.57 7.63 2.15; H 7.35 7.03 2.42; H 5.68 7.10 2.39; N -3.22 8.94 2.08; H -4.15 8.69 2.46; H -2.63 8.12 2.28; N 2.39 10.66 1.44; H 3.09 10.04 1.99; H 1.80 11.37 1.97; N 1.82 7.77 2.15; H 1.59 8.76 2.32; H 1.05 7.25 2.60; N 4.15 8.98 2.05; H 5.07 8.71 2.41; H 3.45 8.30 2.39"}}, {"copies": 19, "per_nm²": 14.8, "mean_of_all_copies_eV": {"rev-vdW-DF2": 1.14, "r²SCAN+rVV10": 1.05, "optB88-vdW": 1.18, "RPBE": 1.9}, "in_rev-vdW-DF2": {"copies_by_their_bonds": {"N to 2 Pt": 19}, "bonds_to_the_slab_Å": {"N–Pt": "2.12 to 2.13"}, "to_the_nearest_other_copy_Å": "2.80", "mean_bader_charge_e": -0.31, "work_function_eV": 2.36, "largest_move_of_a_slab_atom_Å": 0.78, "the_last_copy's_wavenumbers_cm-1": "293 408 459 614 882 934 1414 3333 3430", "structure_Å": "N 8.33 5.17 1.63; H 8.66 5.93 2.22; H 8.00 4.41 2.23; N 6.09 3.50 1.63; H 6.42 4.26 2.22; H 5.76 2.75 2.23; N 3.52 4.61 1.63; H 3.85 5.37 2.22; H 3.19 3.86 2.23; N 5.45 9.06 1.63; H 5.77 9.82 2.22; H 5.12 8.30 2.23; N -4.18 7.95 1.63; H -3.85 8.71 2.22; H -4.50 7.19 2.23; N 0.96 5.72 1.63; H 1.28 6.48 2.22; H 0.63 4.97 2.23; N -1.61 6.84 1.63; H -1.28 7.59 2.23; H -1.94 6.08 2.23; N 2.88 10.17 1.63; H 3.21 10.93 2.22; H 2.55 9.41 2.23; N 8.65 2.39 1.63; H 8.98 3.15 2.22; H 8.32 1.63 2.22; N 3.84 1.84 1.63; H 4.17 2.60 2.22; H 3.51 1.08 2.23; N 1.60 0.17 1.63; H 1.92 0.93 2.22; H 1.27 -0.59 2.23; N 6.41 0.73 1.63; H 6.74 1.48 2.22; H 6.08 -0.03 2.23; N 11.22 1.28 1.63; H 11.55 2.04 2.23; H 10.89 0.52 2.23; N -1.93 9.61 1.63; H -1.60 10.37 2.22; H -2.26 8.86 2.23; N 1.28 2.95 1.63; H 1.60 3.71 2.22; H 0.95 2.19 2.23; N 0.64 8.50 1.63; H 0.96 9.26 2.22; H 0.31 7.74 2.22; N -1.29 4.06 1.63; H -0.96 4.82 2.22; H -1.62 3.30 2.22; N 5.77 6.28 1.63; H 5.44 5.52 2.22; H 6.09 7.04 2.22; N 3.20 7.39 1.63; H 2.87 6.63 2.23; H 3.53 8.15 2.22"}}], "denser_layers": "The search stopped once further copies bound over 3.5 eV more weakly than a lone one on PET-MAD. Beyond 18 in the cell further copies bind over 3.5 eV more weakly than a lone one in rev-vdW-DF2, so those rows are forced packings. A real layer may saturate well before that, or take up more by rebuilding the face further.", "lower_structures": ["In rev-vdW-DF2, with 18 in the cell, a start in which two copies came within bonding distance ended 0.11 eV a cell lower, so that layer is at best metastable."], "whether_the_methods_agree_on_further_copies": {"margin_eV": 0.05, "on_each_member's_sign": {"agree": 4, "disagree": 2}, "on_each_pair's_order": {"agree": 15, "disagree": 0}}, "doubts": ["Some of these results are doubtful; see the notes after them."], "notes_on_the_results": {"doubts": ["With 10, 18 in the cell, atoms of the slab move by up to 0.9 Å, which the listed structures don't show. So those energies include a lifting of atoms or a rebuilding of the face, which wasn't searched for itself. They can lie several eV a cell above the lowest, so no further copy's energy is listed between such a row and the next.", "With 19 in the cell, the slab's top atoms have slid sideways together, by up to 0.8 Å. Whether a thicker slab would do so wasn't tested."]}, "run_times": ["a search for a fragment's layers with the learned potential PET-MAD (133 atoms): 6,579 s on 16 vCPUs (Intel Xeon).", "anneals by molecular dynamics, and relaxations with a learned potential, and not DFT, 10 runs (79 to 133 atoms): 94 to 147 s each on one shared H100.", "relaxations with a learned potential, and not DFT, 10 runs (79 to 133 atoms): 1 to 2 s each on one shared H100.", "rev-vdW-DF2 relaxation of a slab in our DFT code, 37 runs (76 to 133 atoms): 76 to 758 s each on 16 vCPUs (AMD EPYC, Intel Xeon).", "rev-vdW-DF2 single point on a slab in our DFT code, with a search for lower electronic states, 12 runs (76 to 133 atoms): 46 to 1,146 s each on 16 vCPUs (AMD EPYC, Intel Xeon).", "r²SCAN+rVV10 single point on a slab in our DFT code, with a search for lower electronic states, 11 runs (76 to 133 atoms): 184 to 1,023 s each on 16 vCPUs (AMD EPYC, Intel Xeon).", "optB88-vdW single point on a slab in our DFT code, with a search for lower electronic states, 11 runs (76 to 133 atoms): 63 to 524 s each on 16 vCPUs (AMD EPYC, Intel Xeon).", "RPBE single point on a slab in our DFT code, with a search for lower electronic states, 11 runs (76 to 133 atoms): 61 to 220 s each on 16 vCPUs (AMD EPYC, Intel Xeon).", "rev-vdW-DF2 force constants of an adsorbate by finite differences in our DFT code, 10 runs (79 to 133 atoms): 383 to 825 s each on 16 vCPUs (AMD EPYC, Intel Xeon)."]}